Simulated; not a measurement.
{"formula": "La2CuMnO6", "space_group": "C2/m", "property": "phonon spectrum", "method": {"name": "harmonic phonons by finite displacements in r²SCAN+U", "program": "Our DFT code for the forces and phonopy 4.13 for the interpolation, with our own scripts for the force constants and sums", "known_error": "In our tests of r²SCAN, 11 of 136 crystals with a measured structure had an imaginary mode, and in 7 crystals whose lowest mode was at 20i to 73i cm⁻¹, VASP's lay within 9 cm⁻¹ of it."}, "notes": ["The force constants are from frozen waves at 8 distinct wavevectors, on a superlattice that is at least 10 Å across.", "Its magnetic state has less symmetry than its space group, as has any distortion that comes with it, which can split modes, and where it makes two kinds of one named point, the softer is listed.", "The LO–TO splitting is from Born charges and ε∞ found by perturbation theory in our DFT code with PBEsol+U, on the crystal as relaxed in PBEsol+U, with a U of 7 eV on Cu and 3.9 eV on Mn, so the longitudinal modes and the highest frequency are less sure than the rest.", "The optical frequencies at Γ are without the shift of the longitudinal modes.", "The zone's boundary is listed only where a wave doubles the cell.", "The dispersion's lines are in the reciprocal axes of the conventional cell, and run from Γ up to the wave that doubles the primitive cell. A point with * is interpolated, which is least sure for the lowest branches, and can make a real mode imaginary. At ζ = 0 the longitudinal modes have their shift for that direction. The moments make some equivalent directions unlike. Each line is only one of those, and its indices don't say which.", "A negative frequency is an imaginary one.", "Wavevectors q are in the reciprocal axes of the conventional cell.", "The remaining notes are on the crystal's structure and ground state.", "r²SCAN+U can choose the wrong magnetic order, or give one to a crystal that really has none."], "caution": "Some of these results are doubtful; see the notes after them.", "structure": {"cell": {"a": 9.728, "b": 5.364, "c": 5.434, "beta": 123.65}, "sites": [["La", "4i", 0.2514, 0, 0.7604], ["Cu", "2a", 0, 0, 0], ["Mn", "2d", 0, 0.5, 0.5], ["O", "4i", 0.2716, 0, 0.3449], ["O", "8j", 0.0422, 0.2522, 0.7885]], "relaxed_in": "r²SCAN+U (U = 1.7 eV on Mn)", "starting_structure": "a calculated one from the Alexandria database"}, "values": {"has_imaginary_modes": true, "most_imaginary_frequency_cm-1": -53, "most_imaginary_at": "q = (1, 0, 0)", "highest_frequency_cm-1": 667, "optical_frequencies_at_gamma_cm-1": [91, 113, 126, 142, 158, 160, 162, 173, 204, 232, 265, 293, 298, 306, 375, 379, 390, 402, 406, 416, 424, 478, 489, 546, 553, 584, 646], "highest_longitudinal_frequency_at_gamma_cm-1": 666, "frequencies_at_zone_boundary_cm-1": {"q = (1, 0, 0)": [-53, 67, 99, 122, 140, 144, 148, 151, 154, 175, 190, 244, 254, 293, 306, 319, 328, 339, 349, 391, 408, 425, 437, 483, 490, 547, 555, 566, 588, 639], "q = (1, 0, 1/2)": [64, 76, 76, 100, 104, 126, 157, 158, 180, 188, 200, 239, 245, 264, 270, 274, 302, 361, 369, 391, 394, 403, 439, 476, 501, 527, 549, 557, 649, 661], "q = (1/2, 1/2, 0)": [71, 79, 102, 103, 127, 131, 171, 182, 182, 196, 222, 238, 248, 277, 282, 311, 327, 339, 371, 391, 401, 403, 456, 456, 464, 517, 524, 567, 639, 660], "q = (0, 0, 1/2)": [76, 91, 95, 106, 120, 120, 154, 161, 181, 205, 206, 226, 236, 264, 269, 312, 314, 352, 365, 382, 401, 421, 434, 476, 503, 511, 525, 561, 649, 665], "q = (1/2, 1/2, 1/2)": [80, 87, 88, 94, 121, 126, 167, 179, 198, 208, 213, 260, 263, 276, 289, 310, 322, 340, 355, 366, 402, 422, 462, 493, 496, 552, 554, 565, 605, 611]}, "dispersion_cm-1": {"(ζ, 0, 0)": {"ζ = 0": [0, 0, 0, 91, 113, 126, 142, 158, 162, 164, 180, 232, 265, 277, 293, 301, 306, 379, 382, 390, 403, 416, 424, 444, 478, 489, 553, 584, 639, 646], "ζ = 1/2*": [-43, 59, 94, 108, 110, 128, 153, 153, 162, 171, 178, 239, 251, 289, 301, 307, 315, 359, 359, 394, 401, 424, 435, 463, 480, 527, 550, 573, 609, 650], "ζ = 1": [-53, 67, 99, 122, 140, 144, 148, 151, 154, 175, 190, 244, 254, 293, 306, 319, 328, 339, 349, 391, 408, 425, 437, 483, 490, 547, 555, 566, 588, 639]}, "(0, ζ, 0)": {"ζ = 0": [0, 0, 0, 91, 113, 126, 158, 160, 162, 173, 182, 204, 252, 265, 298, 302, 321, 375, 379, 402, 406, 416, 424, 432, 478, 489, 546, 584, 646, 652], "ζ = 1/2*": [64, 82, 102, 105, 124, 143, 156, 175, 201, 207, 223, 225, 253, 273, 280, 313, 330, 336, 377, 389, 402, 410, 435, 456, 470, 495, 551, 576, 637, 650], "ζ = 1": [-53, 67, 99, 122, 140, 144, 148, 151, 154, 175, 190, 244, 254, 293, 306, 319, 328, 339, 349, 391, 408, 425, 437, 483, 490, 547, 555, 566, 588, 639]}, "(0, 0, ζ)": {"ζ = 0": [0, 0, 0, 91, 113, 126, 142, 158, 162, 165, 175, 232, 236, 265, 293, 306, 324, 379, 382, 390, 406, 416, 424, 478, 480, 489, 553, 556, 646, 658], "ζ = 1/4*": [47, 61, 94, 116, 118, 133, 138, 155, 165, 165, 185, 220, 248, 279, 288, 304, 308, 363, 372, 388, 399, 425, 453, 453, 492, 504, 538, 558, 648, 661], "ζ = 1/2": [76, 91, 95, 106, 120, 120, 154, 161, 181, 205, 206, 226, 236, 264, 269, 312, 314, 352, 365, 382, 401, 421, 434, 476, 503, 511, 525, 561, 649, 665]}}, "density_of_states": {"bin_width_cm-1": 40, "percent_of_modes": [0, 5, 10, 7, 11, 7, 6, 8, 6, 7, 6, 7, 5, 6, 3, 3, 3], "percent_imaginary": 0.2}, "mean_frequency_cm-1": null, "zero_point_energy_meV_per_atom": null, "vibrational_entropy_J_per_K_mol_atoms": null, "isochoric_heat_capacity_J_per_K_mol_atoms": null}, "ground_state": {"method": "r²SCAN+U", "program": "our DFT code", "energy_above_hull_meV_per_atom": 0, "magnetic_order": "antiferromagnetic"}, "notes_on_the_results": {"notes": ["There are imaginary modes at 1 of the 8 wavevectors that were calculated. The lowest calculated mode is 53i cm⁻¹ at the zone-boundary point q = (1, 0, 0). It has 53% of its kinetic energy on La and 47% on O. O moves furthest. So the crystal would distort at 0 K, unless zero-point motion prevents it. Heat can make such a structure stable, which harmonic phonons can't show.", "The sums over the modes don't count as values, since they need every mode to be real. With every imaginary mode, which is 0.2% of all, taken as a real one of the same size, the sums over the zone give a mean frequency of 313 cm⁻¹, a zero-point energy of 58.2 meV per atom, and at 298 K an entropy of 21.9 and a heat capacity of 20.1 J/(K·mol of atoms).", "The forces are those of its calculated antiferromagnetic order at 0 K.", "The remaining notes are on the crystal's structure and ground state.", "The crystal's relaxation began in space group R-3 with 10 atoms in the primitive cell, and didn't keep that symmetry.", "The crystal has moments on Cu, which has no U, and in our tests on such compounds the gap in r²SCAN+U was typically a third of HSE06's."]}, "run_times": {"this_property": ["Our DFT code, r²SCAN+U single point, 151 runs (spin-polarised): from 35 s (20 atoms, 256 k-points) to 2.2 min (40 atoms, 128 k-points) on 16 vCPUs (AMD EPYC), summing to 3.4 h.", "Our DFT code, PBEsol+U single point, 4 runs (20 atoms, spin-polarised): from 11 s (24 k-points, light settings) to 27 s (36 k-points) on 4 vCPUs (AMD EPYC), summing to 70 s.", "Our DFT code, PBEsol+U search for the lowest filling of the orbitals, 2 runs (20 atoms, 12 k-points, spin-polarised, light settings): 8 to 20 s each on 4 vCPUs (AMD EPYC).", "Our DFT code, PBEsol+U relaxation, 2 runs (20 atoms, spin-polarised): 19 s (36 k-points, 7 steps) and 21 s (150 k-points, 2 steps) on 16 vCPUs (AMD EPYC).", "Our DFT code, PBEsol+U single point with band energies, 2 runs (20 atoms, 150 k-points, spin-polarised): 20 s (bands at 36 k-points) and 29 s (bands at 143 k-points) on 16 vCPUs (AMD EPYC).", "Our DFT code, PBEsol+U DFPT permittivity and Born charges with their ground state (20 atoms, 64 k-points, further k-points of its own for the field's response, spin-polarised): 56 s on 16 vCPUs (AMD EPYC).", "phonopy, phonon spectrum and thermal properties from given force constants (10 atoms): 5 s on 4 vCPUs (AMD EPYC).", "phonopy, phonon density of states from given force constants (10 atoms): 3 s on 4 vCPUs (AMD EPYC).", "phonopy, phonon dispersion from given force constants (10 atoms): 2 s on 4 vCPUs (AMD EPYC).", "Together these used 56 vCPU-hours."]}}